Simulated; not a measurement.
{"formula": "Pb2AcUS6", "space_group": "R3", "property": "magnetic ground state among collinear orders", "method": {"name": "r²SCAN+rVV10", "program": "dft", "known_error": "On compounds of Ce, Yb and the actinides in our tests, it told rightly whether a magnet has a net moment or is an antiferromagnet in 29 of 41, and gave moments to 30 of 43 that have no magnetic order."}, "notes": ["The moments are spins alone, and a site's is that within a sphere whose radius is about 0.4 of its atom's shortest bond.", "A label such as S1 counts that element's sites, in the structure's order.", "The values with spin–orbit coupling rest on a further run, with no atom moved and the spins started along c. All the others leave it out. A small change in an actinide's spin doesn't show that the coupling matters little.", "A partly filled 5f shell has several states in r²SCAN, and a calculation can end in one that is up to 0.1 eV per atom above the lowest, with another gap and another ranking of the magnetic orders.", "The moments on uranium are the spins alone, without the orbital moment, which opposes the spin and is usually as large or larger. The real moments on uranium, and their order, may be quite different, or they may vanish.", "r²SCAN puts the filled 5f levels of uranium too high and the empty ones too low, so the real gap may be much wider than r²SCAN's.", "With spin–orbit coupling a gap in r²SCAN+rVV10 is usually too narrow, so it needn't be nearer the real one than the gap without."], "caution": "Some of these results are doubtful; see the notes after them.", "values": {"magnetic_order": "antiferromagnetic", "kind_of_order_is_decided_in_this_method": true, "net_moment_μB_per_formula_unit": 0.0, "site_moments_μB": {"U": [1.21, -1.21], "S1": [0.04, -0.04], "S2": [0.04, -0.04]}, "with_spin_orbit": {"sizes_of_spin_moments_μB": {"U": 1.09}}, "without_it_on_the_same_k_points": {"sizes_of_spin_moments_μB": {"U": 1.21}}, "list_of_orders": [{"order": "the ground state's order (spins opposed in 2/3 of the U–U pairs at 7.32 Å and 1/3 at 7.49 Å)", "energy_meV_per_magnetic_atom": -0.7}, {"order": "spins opposed in 2/3 of the U–U pairs at 7.32 Å and 2/3 at 7.49 Å", "energy_meV_per_magnetic_atom": -0.2}, {"order": "spins opposed in none of the U–U pairs at 7.32 Å and all at 7.49 Å", "energy_meV_per_magnetic_atom": -0.2}, {"order": "parallel spins", "energy_meV_per_magnetic_atom": 0}]}, "structure": {"cell": {"a": 7.315, "c": 18.573}, "sites": [["Pb", "3a", 0, 0, 0], ["Pb", "3a", 0, 0, 0.4922], ["Ac", "3a", 0, 0, 0.2078], ["U", "3a", 0, 0, 0.6986], ["S", "9b", 0.0038, 0.3844, 0.437], ["S", "9b", 0.0568, 0.6708, 0.2749]], "relaxed_in": "r²SCAN+rVV10", "starting_structure": "a calculated one from the Alexandria database"}, "ground_state": {"method": "r²SCAN+rVV10", "program": "dft", "energy_above_hull_meV_per_atom": 95}, "notes_on_the_results": {"notes": ["By their coarse meshes of k-points, the list's energies can be several meV off.", "Spins are opposed in 2/3 of the U–U pairs at 7.32 Å and in 1/3 at 7.49 Å. The spins form alternating (101) layers, 6.0 Å apart. With its spins parallel, the net moment is 1.00 μB per formula unit, which counts the spin outside the spheres too. The spins lie 7.3 Å or more apart and hardly couple, so they would be paramagnetic at all but the lowest temperatures.", "This is the lowest state found from five collinear starts. The list's distances and energies, per U, are from rougher runs with fewer k-points, on the structure relaxed from parallel spins. With the full k-points, and relaxed only where that promised a gain, this state lies 0.7 meV per U below parallel spins. Relaxing this order promised next to no gain, so its structure is the one to which the parallel start relaxed. The list leaves out the state without moments, which lies at +661."]}}